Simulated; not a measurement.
{"formula": "VCuZn2", "space_group": "P4/mmm", "property": "orbital make-up of the electronic states", "method": {"name": "r²SCAN, with Löwdin's projections of the states", "program": "our DFT code", "known_error": "In our tests on 61 crystals, our DFT code and VASP agreed within 0.05 eV on a centre and 1 point on a share nine times in ten, but another choice of orbitals often changes a share by 10 to 60% of itself, and typically moves a centre by 0.1 eV, or by 0.3 for an early metal's d and 0.7 for a metal's p."}, "notes": ["Our DFT code projects the states on free atoms' orbitals, made orthogonal by Löwdin's method, and our own script averages over energy, so counts and shares are approximate.", "A shell's centre is the mean energy of the middle 80% of its filled states, over all its element's atoms, and its marks are the means around their 10% and 90% points. Its count includes its share of the bonds, so a formally empty shell has one too.", "In our tests against measurement (in arXiv:1505.05245 and arXiv:2007.11150), r²SCAN put the d states of Zn and Cd 1.6 to 3.2 eV too high.", "Energies are from the Fermi level, and states are counted down to −12 eV, or −17 for V 3d and Zn 3d. A shell may have gaps between its marks, so its centre is a mean and needn't be a level. Weight in a distant band can pull a mark far out, and the centre too.", "Densities of states are of both spins, and are converged to about 5%, except beside narrow peaks and in dips. Those at the Fermi level are averaged over about 0.1 eV, so beside a steep edge they take in its tail."], "caution": "Some of these results are doubtful; see the notes after them.", "structure": {"cell": {"a": 2.7, "c": 7.229}, "sites": [["V", "1a", 0, 0, 0], ["Cu", "1b", 0, 0, 0.5], ["Zn", "2h", 0.5, 0.5, 0.2669]], "relaxed_in": "r²SCAN", "starting_structure": "a calculated one from the Alexandria database"}, "values": {"filled_shells": {"V 3d": {"electrons_per_atom": 4.2, "centre_eV": -1.64, "lower_mark_eV": -3.9, "upper_mark_eV": -0.6}, "Cu 3d": {"electrons_per_atom": 9.8, "centre_eV": -3.43, "lower_mark_eV": -4.7, "upper_mark_eV": -2.6}, "Zn 3d": {"electrons_per_atom": 10.0, "centre_eV": -7.67, "lower_mark_eV": -8.1, "upper_mark_eV": -7.2}}, "states_at_the_fermi_level_per_eV_per_atom": 0.32, "mean_states_per_eV_per_atom_in_ranges_from_the_fermi_level": {"−1.5 to 0 eV": 0.56, "−0.3 to 0 eV": 0.3, "0 to 0.3 eV": 0.35, "0 to 1.5 eV": 0.46}, "shares_at_the_fermi_level_percent": {"V 3d": 52, "Cu 3d": 5, "Zn 3d": 1, "the rest": 43}, "states_at_the_fermi_level_per_eV_per_atom_of_its_element": {"V 3d": 0.66, "Cu 3d": 0.058, "Zn 3d": 0.007}}, "ground_state": {"method": "r²SCAN", "program": "our DFT code", "energy_above_hull_meV_per_atom": 0, "magnetic_order": "antiferromagnetic"}, "notes_on_the_results": {"notes": ["Within 1.5 eV of the Fermi level the density of states, per eV and atom and averaged over about 0.1 eV, is highest (0.94) at −1.40 eV. It stays above half of that from −1.98 to −0.68 eV, which reaches beyond those 1.5 eV. Within 1.5 eV of the Fermi level it is lowest (0.26) at −0.40 eV.", "The rest of the states lies in shells that aren't named, such as most elements' outer s, or in no orbital, as between the atoms. At the Fermi level it is so large that the named shells are a poor description. Most metals' empty p shells aren't projected on, so their neighbours' counts and shares take in part of that weight.", "The remaining notes are on the crystal's structure and ground state.", "Only some starts reach its moments, and DFT often gives such a metal moments that the real one lacks, so this one's may not be real."]}, "run_times": {"this_property": ["Our DFT code, r²SCAN single point with density of states (8 atoms, 10×10×10 k-mesh, 18×18×18 k-mesh for the density of states, spin-polarised): 25 s on 16 vCPUs (AMD EPYC)."]}}